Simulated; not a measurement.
{"formula": "CaTi4O9", "space_group": "P4/n", "property": "infrared spectrum", "method": {"name": "r²SCAN, from the harmonic vibrations at Γ and the Born charges", "program": "dft", "known_error": "In our tests of r²SCAN on 200 measured infrared and Raman lines of 41 crystals, half of the frequencies were within 1.6% and nine in ten within 7%, soft ones worst, but no intensity was compared with a measurement."}, "notes": ["By symmetry, the optical modes are 10Ag + 10Bg + 11Eg, seen in Raman spectra alone; 10Au + 10Eu, seen in infrared spectra alone; and 9Bu, seen in neither.", "Only a few kinds of bond are examined in naming a mode's motion, so it may also stretch others.", "The lines are at their harmonic, transverse frequencies. Stability away from Γ wasn't calculated. Intensities are areas, averaged over directions and for a mole of the formula as it's written. A relative one has the largest as 100, and is null where symmetry forbids the line. Brackets give the direction of the field that is absorbed. Only the main shares of the kinetic energy are given.", "The remaining notes are on the crystal's structure and ground state.", "In a wide-gap oxide of Ti, V, Nb, Ta, Mo or W, the gap in r²SCAN is typically 0 to 15% below the measured edge of absorption, by our tests."], "caution": "Some of these results are doubtful; see the notes after them.", "structure": {"origin_choice": 2, "cell": {"a": 8.44, "c": 4.784}, "sites": [["Ca", "2c", 0.25, 0.25, 0.3318], ["Ti", "8g", 0.0384, 0.657, 0.1445], ["O", "2a", 0.25, 0.75, 0], ["O", "8g", -0.0028, 0.3235, 0.515], ["O", "8g", 0.0434, 0.1452, 0.0067]], "relaxed_in": "r²SCAN", "starting_structure": "a calculated one from the Materials Project"}, "values": {"infrared_active_lines": 20, "strongest_line_cm-1": 447, "its_intensity_km_per_mol": 3574, "total_intensity_km_per_mol": 13709, "highest_polar_longitudinal_frequency_cm-1": 1035, "lines": [{"frequency_cm-1": 122, "symmetry": "Ag", "relative_intensity": null, "raman_active": true, "kinetic_energy": "Ti 41%, O 36%, Ca 24%"}, {"frequency_cm-1": 131, "symmetry": "Eu (⊥ c)", "relative_intensity": 1, "raman_active": false, "kinetic_energy": "Ti 54%, O 44%"}, {"frequency_cm-1": 134, "symmetry": "Eg", "relative_intensity": null, "raman_active": true, "kinetic_energy": "O 40%, Ti 34%, Ca 26%"}, {"frequency_cm-1": 146, "symmetry": "Au (∥ c)", "relative_intensity": 0, "raman_active": false, "kinetic_energy": "O 61%, Ti 39%"}, {"frequency_cm-1": 151, "symmetry": "Bu", "relative_intensity": null, "raman_active": false, "kinetic_energy": "Ti 52%, O 48%"}, {"frequency_cm-1": 155, "symmetry": "Bg", "relative_intensity": null, "raman_active": true, "kinetic_energy": "O 51%, Ti 49%"}, {"frequency_cm-1": 169, "symmetry": "Bu", "relative_intensity": null, "raman_active": false, "kinetic_energy": "Ti 53%, O 47%"}, {"frequency_cm-1": 177, "symmetry": "Bg", "relative_intensity": null, "raman_active": true, "kinetic_energy": "O 59%, Ti 41%"}, {"frequency_cm-1": 179, "symmetry": "Eu (⊥ c)", "relative_intensity": 0, "raman_active": false, "kinetic_energy": "O 57%, Ca 25%, Ti 17%"}, {"frequency_cm-1": 180, "symmetry": "Eg", "relative_intensity": null, "raman_active": true, "kinetic_energy": "Ti 47%, O 35%, Ca 18%"}, {"frequency_cm-1": 205, "symmetry": "Ag", "relative_intensity": null, "raman_active": true, "kinetic_energy": "O 38%, Ca 35%, Ti 27%"}, {"frequency_cm-1": 214, "symmetry": "Eu (⊥ c)", "relative_intensity": 6, "raman_active": false, "kinetic_energy": "O 55%, Ca 31%"}, {"frequency_cm-1": 216, "symmetry": "Au (∥ c)", "relative_intensity": 8, "raman_active": false, "kinetic_energy": "Ca 84%"}, {"frequency_cm-1": 228, "symmetry": "Ag", "relative_intensity": null, "raman_active": true, "kinetic_energy": "O 52%, Ca 31%, Ti 17%"}, {"frequency_cm-1": 232, "symmetry": "Bu", "relative_intensity": null, "raman_active": false, "kinetic_energy": "O 76%, Ti 24%"}, {"frequency_cm-1": 235, "symmetry": "Eg", "relative_intensity": null, "raman_active": true, "kinetic_energy": "O 60%, Ca 21%, Ti 19%"}, {"frequency_cm-1": 244, "symmetry": "Au (∥ c)", "relative_intensity": 0, "raman_active": false, "kinetic_energy": "O 51%, Ti 49%"}, {"frequency_cm-1": 247, "symmetry": "Bg", "relative_intensity": null, "raman_active": true, "kinetic_energy": "Ti 56%, O 44%"}, {"frequency_cm-1": 260, "symmetry": "Au (∥ c)", "relative_intensity": 0, "raman_active": false, "kinetic_energy": "O 74%, Ti 24%"}, {"frequency_cm-1": 267, "symmetry": "Eg", "relative_intensity": null, "raman_active": true, "kinetic_energy": "Ti 45%, O 31%, Ca 24%"}, {"frequency_cm-1": 281, "symmetry": "Ag", "relative_intensity": null, "raman_active": true, "kinetic_energy": "O 51%, Ti 41%"}, {"frequency_cm-1": 282, "symmetry": "Eu (⊥ c)", "relative_intensity": 8, "raman_active": false, "kinetic_energy": "O 60%, Ca 29%"}, {"frequency_cm-1": 282, "symmetry": "Bu", "relative_intensity": null, "raman_active": false, "kinetic_energy": "O 77%, Ti 23%"}, {"frequency_cm-1": 289, "symmetry": "Bg", "relative_intensity": null, "raman_active": true, "kinetic_energy": "O 84%, Ti 16%"}, {"frequency_cm-1": 297, "symmetry": "Eg", "relative_intensity": null, "raman_active": true, "kinetic_energy": "O 67%, Ti 29%"}, {"frequency_cm-1": 305, "symmetry": "Au (∥ c)", "relative_intensity": 0, "raman_active": false, "kinetic_energy": "O 97%"}, {"frequency_cm-1": 312, "symmetry": "Ag", "relative_intensity": null, "raman_active": true, "kinetic_energy": "O 56%, Ti 42%"}, {"frequency_cm-1": 327, "symmetry": "Bg", "relative_intensity": null, "raman_active": true, "kinetic_energy": "O 96%"}, {"frequency_cm-1": 339, "symmetry": "Au (∥ c)", "relative_intensity": 0, "raman_active": false, "kinetic_energy": "O 57%, Ti 42%"}, {"frequency_cm-1": 340, "symmetry": "Eu (⊥ c)", "relative_intensity": 37, "raman_active": false, "kinetic_energy": "O 52%, Ti 47%"}, {"frequency_cm-1": 341, "symmetry": "Eg", "relative_intensity": null, "raman_active": true, "kinetic_energy": "O 68%, Ti 27%"}, {"frequency_cm-1": 355, "symmetry": "Bu", "relative_intensity": null, "raman_active": false, "kinetic_energy": "O 94%"}, {"frequency_cm-1": 375, "symmetry": "Bg", "relative_intensity": null, "raman_active": true, "kinetic_energy": "O 85%, Ti 15%"}, {"frequency_cm-1": 378, "symmetry": "Bu", "relative_intensity": null, "raman_active": false, "kinetic_energy": "O 52%, Ti 48%"}, {"frequency_cm-1": 393, "symmetry": "Ag", "relative_intensity": null, "raman_active": true, "kinetic_energy": "O 54%, Ti 46%"}, {"frequency_cm-1": 408, "symmetry": "Eg", "relative_intensity": null, "raman_active": true, "kinetic_energy": "O 76%, Ti 24%"}, {"frequency_cm-1": 417, "symmetry": "Bu", "relative_intensity": null, "raman_active": false, "kinetic_energy": "Ti 52%, O 48%"}, {"frequency_cm-1": 418, "symmetry": "Ag", "relative_intensity": null, "raman_active": true, "kinetic_energy": "O 51%, Ti 49%"}, {"frequency_cm-1": 428, "symmetry": "Eu (⊥ c)", "relative_intensity": 20, "raman_active": false, "kinetic_energy": "O 75%, Ti 25%"}, {"frequency_cm-1": 431, "symmetry": "Bg", "relative_intensity": null, "raman_active": true, "kinetic_energy": "O 84%, Ti 16%"}, {"frequency_cm-1": 447, "symmetry": "Eu (⊥ c)", "relative_intensity": 100, "raman_active": false, "kinetic_energy": "O 61%, Ti 38%"}, {"frequency_cm-1": 454, "symmetry": "Eg", "relative_intensity": null, "raman_active": true, "kinetic_energy": "O 66%, Ti 33%"}, {"frequency_cm-1": 471, "symmetry": "Bg", "relative_intensity": null, "raman_active": true, "kinetic_energy": "Ti 72%, O 28%"}, {"frequency_cm-1": 482, "symmetry": "Au (∥ c)", "relative_intensity": 24, "raman_active": false, "kinetic_energy": "O 69%, Ti 31%"}, {"frequency_cm-1": 488, "symmetry": "Eu (⊥ c)", "relative_intensity": 70, "raman_active": false, "kinetic_energy": "O 86%", "motion": "stretches Ti–O"}, {"frequency_cm-1": 521, "symmetry": "Ag", "relative_intensity": null, "raman_active": true, "kinetic_energy": "O 96%"}, {"frequency_cm-1": 527, "symmetry": "Au (∥ c)", "relative_intensity": 4, "raman_active": false, "kinetic_energy": "O 90%", "motion": "stretches Ti–O"}, {"frequency_cm-1": 560, "symmetry": "Eg", "relative_intensity": null, "raman_active": true, "kinetic_energy": "O 95%"}, {"frequency_cm-1": 593, "symmetry": "Ag", "relative_intensity": null, "raman_active": true, "kinetic_energy": "O 95%", "motion": "stretches Ti–O"}, {"frequency_cm-1": 623, "symmetry": "Au (∥ c)", "relative_intensity": 0, "raman_active": false, "kinetic_energy": "O 75%, Ti 25%"}, {"frequency_cm-1": 677, "symmetry": "Eu (⊥ c)", "relative_intensity": 13, "raman_active": false, "kinetic_energy": "O 94%", "motion": "stretches Ti–O"}, {"frequency_cm-1": 726, "symmetry": "Bg", "relative_intensity": null, "raman_active": true, "kinetic_energy": "O 92%", "motion": "stretches Ti–O"}, {"frequency_cm-1": 732, "symmetry": "Eg", "relative_intensity": null, "raman_active": true, "kinetic_energy": "O 86%", "motion": "stretches Ti–O"}, {"frequency_cm-1": 736, "symmetry": "Bu", "relative_intensity": null, "raman_active": false, "kinetic_energy": "O 82%, Ti 18%", "motion": "stretches Ti–O"}, {"frequency_cm-1": 901, "symmetry": "Bg", "relative_intensity": null, "raman_active": true, "kinetic_energy": "O 77%, Ti 23%", "motion": "stretches Ti–O"}, {"frequency_cm-1": 902, "symmetry": "Eu (⊥ c)", "relative_intensity": 8, "raman_active": false, "kinetic_energy": "O 77%, Ti 23%", "motion": "stretches Ti–O"}, {"frequency_cm-1": 913, "symmetry": "Bu", "relative_intensity": null, "raman_active": false, "kinetic_energy": "O 75%, Ti 25%", "motion": "stretches Ti–O"}, {"frequency_cm-1": 916, "symmetry": "Au (∥ c)", "relative_intensity": 82, "raman_active": false, "kinetic_energy": "O 77%, Ti 23%", "motion": "stretches Ti–O"}, {"frequency_cm-1": 917, "symmetry": "Eg", "relative_intensity": null, "raman_active": true, "kinetic_energy": "O 75%, Ti 25%", "motion": "stretches Ti–O"}, {"frequency_cm-1": 952, "symmetry": "Ag", "relative_intensity": null, "raman_active": true, "kinetic_energy": "O 72%, Ti 28%", "motion": "stretches Ti–O"}]}, "ground_state": {"method": "r²SCAN", "program": "dft", "energy_above_hull_meV_per_atom": 114, "magnetic_order": "none"}, "notes_on_the_results": {"notes": ["The second strongest line, at 916 cm⁻¹, is 82% as strong as the strongest, so a small error could make them change places.", "The Born charges, as means over directions and each element's atoms, are 2.59 for Ca, 4.13 for Ti and −2.12 for O. A line's dipole needn't follow from the mean Born charges, since their principal values run from −3.56 to −0.98 for O.", "The remaining notes are on the crystal's structure and ground state.", "Another structure of this formula, one built by analogy in space group Pmmn, lies 83 meV per atom below the crystal."]}, "run_times": {"this_property": ["r²SCAN DFPT Γ-point phonons, permittivity and Born charges with their ground state (28 atoms, 24 k-points, further k-points of its own for the field's response): 31 s on 16 vCPUs (AMD EPYC)."]}}